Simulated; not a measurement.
{"formula": "Sr2Nb2O7", "space_group": "Cmc2_1", "property": "relaxed structure and formation energy", "method": {"name": "r²SCAN", "program": "dft", "known_error": "On oxides and halides in our tests, it missed measured formation enthalpies by 0.07 eV per atom and volumes by 1% on average. Its competing phases and elements may have used one too. Put on one zero, their energies agreed within 0.13 meV per atom in nine of ten, but about one magnetic run in fifty ended in another state."}, "notes": ["A learned potential took the relaxation's first steps, and DFT finished it. No distortion of lower symmetry was looked for, except any that an order of spins or orbitals brings, so the crystal may be unstable against one.", "The hull is built from a list of measured and predicted phases of these elements, in the same method. Most of those were relaxed by a learned potential and then loosely by DFT, which in a few left the potential's cell as it was.", "In our tests the cohesive energies of 22 transition metals missed by 0.4 eV per atom on average, and a compound carries its elements' errors in proportion.", "A label such as Sr1 counts that element's sites, in the structure's order.", "The formation energy is relative to fcc Sr (ferromagnetic in r²SCAN, unlike the real metal; the moments lower that metal by about 8 meV per Sr atom), bcc Nb and O₂ molecules.", "In a wide-gap oxide of Ti, V, Nb, Ta, Mo or W, the gap in r²SCAN is typically 0 to 15% below the measured edge of absorption, by our tests."], "structure": {"cell": {"a": 3.961, "b": 26.878, "c": 5.736}, "sites": [["Sr", "4a", 0, 0.0515, 0], ["Sr", "4a", 0, 0.2078, 0.4339], ["Nb", "4a", 0, 0.3383, 0.4677], ["Nb", "4a", 0, 0.4418, 0.9989], ["O", "4a", 0, 0.0486, 0.5266], ["O", "4a", 0, 0.1508, 0.0029], ["O", "4a", 0, 0.2855, 0.6798], ["O", "4a", 0, 0.3001, 0.2057], ["O", "4a", 0, 0.3895, 0.7949], ["O", "4a", 0, 0.4073, 0.3028], ["O", "4a", 0, 0.4923, 0.7522]], "relaxed_in": "r²SCAN", "before_relaxation": {"source": "a measured one from the Crystallography Open Database", "space_group": "Cmc2_1", "cell": {"a": 3.933, "b": 26.726, "c": 5.683}, "sites": [["Sr", "4a", 0, 0.0516, 0], ["Sr", "4a", 0, 0.2059, 0.437], ["Nb", "4a", 0, 0.3381, 0.4685], ["Nb", "4a", 0, 0.4423, 0.9971], ["O", "4a", 0, 0.05, 0.5283], ["O", "4a", 0, 0.15, 0.0103], ["O", "4a", 0, 0.287, 0.6873], ["O", "4a", 0, 0.299, 0.2033], ["O", "4a", 0, 0.387, 0.8023], ["O", "4a", 0, 0.408, 0.2983], ["O", "4a", 0, 0.493, 0.7493]]}}, "values": {"formation_energy_eV_per_atom": -3.201, "energy_above_hull_meV_per_atom": 0, "cohesive_energy_eV_per_atom": 6.5, "band_gap_eV": 3.21, "gap_is_direct": false, "least_direct_gap_eV": 3.4, "density_g_per_cm3": 5.15, "volume_Å3_per_atom": 13.88, "magnetic_order": "none", "dimensions_of_bonding": 3, "is_polar": true, "nearest_neighbours_Å": {"Nb–O": 1.82, "Sr–O": 2.47}, "neighbours": {"Sr1": "12 O at 2.54 to 3.05 Å [SrO₁₂ cuboctahedron]", "Sr2": "9 O (7 at 2.47 to 2.91 and 2 at 3.38 Å) [1 more O at 3.60 Å]", "Nb1": "6 O at 1.82 to 2.33 Å [NbO₆ octahedron, uneven bonds, angles 80 to 99°]", "Nb2": "6 O (5 at 1.83 to 2.00 and 1 at 2.29 Å) [NbO₆ octahedron, uneven bonds, angles 79 to 102°]", "O1": "2 Nb at 2.00 Å (163° apart) and 3 Sr (1 at 2.70, 1 at 2.72 and 1 at 3.02 Å)", "O2": "2 Nb at 2.01 Å (160° apart) and 2 Sr at 2.67 and 2.91 Å", "O3 and O4": "1 Nb at 1.82 to 1.87 Å and 3 Sr at 2.47 to 2.80 Å", "O5": "2 Nb at 1.83 and 2.33 Å (166° apart) and 4 Sr (2 at 3.05 and 2 at 3.38 Å)", "O6": "2 Nb at 1.98 and 2.08 Å (145° apart) and 2 Sr at 2.54 Å", "O7": "2 Nb at 1.96 and 2.29 Å (173° apart) and 4 Sr (2 at 2.72 and 2 at 2.91 Å)"}, "shortest_distances_of_other_pairs_Å": {"Sr–Nb": 3.48, "Nb–Nb": 3.87, "Sr–Sr": 3.96}, "lowest_mixture_of_other_formulas": [{"formula": "Sr5Nb4O15", "space_group": "P-3c1", "share_of_atoms": 0.727, "formation_energy_eV_per_atom": -3.215, "structure_is_from": "the Materials Project"}, {"formula": "SrNb2O6", "space_group": "P2_1/c", "share_of_atoms": 0.273, "formation_energy_eV_per_atom": -3.131, "structure_is_from": "the Materials Project"}], "energy_above_that_mixture_meV_per_atom": -9}, "measured": ["Measured at an unlisted temperature: a = 3.933 Å, b = 26.726 Å and c = 5.683 Å (Ishizawa et al., Acta Crystallographica B 31, 1912, 1975; COD 2106522). The relaxed volume is 2.2% larger. In the measured cell, the relaxed fractional coordinates put every atom within 0.08 Å of its measured place.", "The measured optical gap is 3.87 eV, at an unstated temperature, by diffuse reflectance, on a powder, taken here to be of the form with space group Cmc2_1 (Kodera et al., Scientific Reports, 2018).", "The measured standard entropy is 21.68 J/(K·mol of atoms), at 298 K, from the low-temperature heat capacity (Leitner et al., Thermochimica Acta, 2008).", "The measured static permittivity is 75, along a, at room temperature (quoted by Kuntscher et al., arXiv:cond-mat/0405588, 2004). In this crystal's measurements the axes have been renamed where needed, so that they should be the calculated cell's. The papers may name them otherwise.", "The measured static permittivity is 46, along b, at room temperature (quoted by Kuntscher et al., arXiv:cond-mat/0405588, 2004). In this crystal's measurements the axes have been renamed where needed, so that they should be the calculated cell's. The papers may name them otherwise.", "The measured static permittivity is 43, along c, at room temperature (quoted by Kuntscher et al., arXiv:cond-mat/0405588, 2004). In this crystal's measurements the axes have been renamed where needed, so that they should be the calculated cell's. The papers may name them otherwise.", "Measured: band gap 3.9 eV (layered perovskite).", "Measured: band gap 4.0 eV (layered perovskite).", "Measured: density 5.206 g/cm³ (from XRD lattice parameters).", "Measured: density 5.1 g/cm³ (X-ray density).", "Measured: volume 13.58 Å³/atom (diffraction)."], "notes_on_the_results": {"notes": ["Through its 12 O, Sr1 shares faces with 5 Sr and 8 Nb, and corners with 8 Sr. Through its 9 O, Sr2 shares faces with 3 Sr and 2 Nb, edges with 4 Sr and 1 Nb, and corners with 2 Sr and 4 Nb. Through its 6 O, Nb1 shares faces with 4 Sr, an edge with 1 Sr, and corners with 2 Sr and 4 Nb (Nb–O–Nb 145 to 166°). Through its 6 O, Nb2 shares faces with 6 Sr, and corners with 2 Sr and 6 Nb (Nb–O–Nb 145 to 173°).", "Another structure of this formula, in space group Pna2_1, lies 1 meV per atom below the crystal, which counts as a tie, and has nearly the same volume.", "The relaxed crystal is itself among the listed phases, one from the Materials Project, and the Materials Project or the COD lists a sample in its space group.", "No moments survive from a start with parallel spins.", "The band gap is indirect, from the zone-boundary point k = (0.5, 0.5, 0) to Γ. The least direct gap lies at Γ. Here k is in the reciprocal axes of the conventional cell."]}, "run_times": {"relaxation_and_ground_state": ["r²SCAN single point, 2 runs (22 atoms): 18 s (40 k-points, spin-polarised) and 28 s (160 k-points) on 4 vCPUs (AMD EPYC).", "r²SCAN relaxation (22 atoms, 40 k-points, 8 steps): 25 s on 4 vCPUs (AMD EPYC 9R45).", "r²SCAN single point with band energies, 2 runs (22 atoms, 40 k-points): 15 s (bands at 10 k-points) and 38 s (bands at 62 k-points) on 4 vCPUs (Intel Xeon 6975P-C).", "Together these used 8.3 vCPU-minutes."]}}